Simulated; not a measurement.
{"material": "amorphous C₉₂H₈ at 3.455 g/cm³", "family": "covalent amorphous films", "design": {"base": "C", "second": "H", "second_percent": 8, "third": null, "third_percent": 0, "fourth": null, "fourth_percent": 0, "packing": 104}, "nominal_atomic_percent": {"C": 92.0, "H": 8.0}, "method": "One cell of this glass, which learned potentials quenched from the melt and DFT then relaxed. One cell's values scatter about the glass's. Springs hindered gas molecules from forming while it was hot, and where there is Si they also hinder any O from bonding to C or H. The density is an input. So fast a quench leaves far more dangling bonds than a real film has, and the composition may really crystallise or unmix. VASP then calculated the cells in r²SCAN+rVV10 at one k-point, without spin. A cell counts as relaxed if no force is over 0.15 eV/Å. A learned potential proposes how the ions follow a strain or a field, and directions in which it slides are pinned. That can leave one cell's modulus a fifth too high. The moduli are Voigt's averages, an upper bound. Neighbours are counted within 0.4 Å of the sum of their covalent radii but not across four-membered rings, and their means are over the atoms other than hydrogen. The mean bond length averages each kind of bond's median, and leaves out bonds to hydrogen. The formation energy is from the elements' crystals and molecules, whose runs had their own cutoff and k-meshes, with no correction. The electrons' responses are plain r²SCAN's. The spectrum is of independent electrons on a finer mesh, with the empty bands raised by HSE06's shift. The index is at 633 nm, from ε∞ in a finite field, with that spectrum's dispersion. A defect's absorption can pull a cell's index below √ε∞.", "check_against_measurements": {"summary": "Against measurements on deposited films, at their measured densities, this method's mean error, and its root-mean-square error in a change, were: Young's modulus 15% high and 31% (9 cases, and 4 with no value); index 31% high and 76% (10 cases, and 7 with no value); dielectric constant κ 4% low and 23% (13 cases, and 1 with no value). Over amorphous materials of all sorts, they were 1% high and 2% for 50 bond lengths, and 1% high and 13% for 53 coordination numbers. The index did no better than predicting no change. No formation energy or thermal conductivity was compared.", "properties": {"Young's modulus": {"bar": "missed, with an error in a change of 31%, against a bar of 22% and 143% for predicting no change", "least_change_taken_as_resolved": "37%"}, "dielectric constant κ": {"bar": "missed, with an error in a change of 23%, against a bar of 15% and 40% for predicting no change", "least_change_taken_as_resolved": "27%"}, "mean bond length": {"bar": "missed, with an error in a change of 2.7% among films, against a bar of 2% and 22% for predicting no change", "least_change_taken_as_resolved": "4%"}, "mean coordination number": {"bar": "missed, with an error in a change of 13% (15% among films), against a bar of 10% and 69% for predicting no change", "least_change_taken_as_resolved": "17%"}}, "failed": {"refractive index": "an error in a change of 76%, against a bar of 3.5% and 18% for predicting no change"}}, "atoms_in_the_cell": {"C": 95, "H": 8}, "density_g_per_cm3": 3.455, "mean_coordination": 3.874, "mean_bond_length_angstrom": 1.499, "formation_energy_ev_per_atom": 0.617, "pressure_gpa": 44.735, "hse06_gap_between_levels_at_gamma_ev": 0.481, "failures": ["It gave no elastic constants. The learned potential, which proposes the ions' moves, kept sliding into other minima.", "It gave no response to a field. Its ε∞ was very uneven or far too large, as a level in the gap can make it, and is left out."], "structure_from_the_learned_potential": {"cubic_cell_side_angstrom": 8.205, "positions_angstrom": {"C": [[1.269, 7.453, 0.785], [3.34, 0.023, 3.66], [7.973, 2.789, 6.947], [5.155, 1.601, 6.078], [3.536, 1.682, 7.857], [1.609, 4.89, 0.594], [4.498, 7.775, 7.49], [4.991, 4.121, 7.31], [1.651, 3.391, 0.23], [2.331, 2.229, 4.681], [1.011, 1.578, 1.714], [5.382, 3.073, 1.249], [3.918, 7.82, 4.971], [3.062, 0.863, 0.737], [6.189, 8.042, 1.143], [6.135, 7.622, 3.708], [6.233, 2.146, 2.102], [1.14, 3.073, 4.266], [0.713, 2.884, 1.204], [2.796, 4.948, 6.878], [7.146, 3.334, 7.887], [7.136, 3.175, 2.808], [7.955, 7.503, 7.014], [3.551, 7.749, 0.424], [2.177, 7.815, 6.772], [3.605, 5.894, 6.148], [4.976, 5.837, 4.181], [2.177, 1.788, 2.606], [6.263, 5.201, 4.017], [5.012, 2.89, 3.877], [5.244, 7.103, 4.777], [5.937, 6.77, 6.158], [1.582, 4.378, 4.755], [0.377, 5.294, 6.756], [2.659, 5.64, 8.173], [5.197, 4.162, 5.823], [4.378, 0.762, 2.789], [1.572, 0.698, 0.742], [6.98, 1.061, 1.432], [7.428, 4.501, 0.554], [6.256, 5.39, 0.9], [8.111, 0.845, 2.306], [3.979, 6.937, 1.592], [1.673, 5.274, 2.024], [6.004, 4.038, 3.207], [4.126, 0.547, 6.06], [2.9, 6.919, 2.734], [3.886, 3.036, 1.413], [0.324, 5.377, 8.201], [5.472, 4.445, 1.919], [5.107, 5.448, 8.092], [7.931, 1.189, 3.697], [3.466, 1.63, 1.945], [3.598, 3.854, 7.3], [6.592, 8.018, 6.714], [5.479, 1.631, 3.316], [7.916, 6.364, 2.401], [2.362, 7.082, 8.068], [5.742, 2.987, 8.027], [5.168, 7.792, 2.216], [3.565, 3.034, 4.4], [0.383, 5.016, 2.636], [3.955, 4.561, 1.894], [6.54, 0.801, 4.142], [4.152, 5.094, 5.082], [2.181, 1.001, 3.853], [0.068, 6.302, 4.594], [8.197, 6.414, 6.008], [7.147, 6.519, 3.644], [5.138, 1.701, 7.59], [3.921, 5.572, 0.806], [3.043, 4.452, 4.268], [4.798, 2.858, 5.315], [0.844, 0.127, 6.747], [8.119, 2.63, 3.831], [1.223, 3.105, 6.933], [0.673, 5.24, 4.075], [1.458, 4.432, 6.26], [0.713, 1.105, 5.758], [2.912, 1.054, 6.679], [3.114, 3.021, 0.107], [2.956, 5.134, 2.874], [2.817, 7.008, 5.63], [6.986, 5.609, 6.239], [4.786, 6.443, 7.01], [8.181, 6.852, 0.19], [6.548, 4.603, 5.339], [6.496, 1.038, 5.703], [8.014, 3.858, 1.855], [7.677, 1.816, 6.055], [7.063, 6.741, 1.169], [5.707, 0.247, 7.904], [0.854, 0.553, 4.383], [1.462, 6.783, 2.089], [1.918, 1.962, 6.076]], "H": [[0.17, 8.034, 2.347], [7.205, 3.768, 5.247], [7.378, 1.406, 0.49], [4.587, 5.992, 3.221], [2.116, 2.846, 2.818], [0.77, 7.681, 4.329], [1.003, 0.863, 7.84], [2.119, 6.657, 4.9]]}}, "structure_relaxed_by_dft": {"cubic_cell_side_angstrom": 8.205, "positions_angstrom": {"C": [[1.252, 7.449, 0.774], [3.313, 0.035, 3.652], [8.007, 2.794, 6.923], [5.151, 1.599, 6.082], [3.536, 1.676, 7.862], [1.617, 4.874, 0.592], [4.483, 7.778, 7.491], [5.054, 4.099, 7.319], [1.652, 3.382, 0.202], [2.321, 2.221, 4.68], [0.98, 1.6, 1.691], [5.385, 3.071, 1.261], [3.887, 7.824, 4.959], [3.048, 0.864, 0.744], [6.175, 8.025, 1.147], [6.114, 7.623, 3.698], [6.233, 2.139, 2.109], [1.121, 3.081, 4.284], [0.566, 2.866, 1.084], [2.871, 4.935, 6.912], [7.272, 3.245, 8.033], [7.129, 3.19, 2.823], [7.932, 7.484, 7.033], [3.537, 7.75, 0.429], [2.181, 7.795, 6.769], [3.625, 5.887, 6.163], [4.966, 5.838, 4.186], [2.151, 1.852, 2.573], [6.252, 5.205, 4.025], [5.013, 2.89, 3.877], [5.208, 7.123, 4.758], [5.884, 6.829, 6.114], [1.608, 4.393, 4.744], [0.541, 5.291, 6.762], [2.668, 5.636, 8.184], [5.204, 4.144, 5.83], [4.365, 0.766, 2.786], [1.534, 0.716, 0.692], [6.961, 1.037, 1.433], [7.441, 4.524, 0.578], [6.264, 5.402, 0.893], [8.1, 0.848, 2.297], [3.976, 6.939, 1.597], [1.678, 5.266, 2.016], [5.987, 4.035, 3.218], [4.114, 0.539, 6.064], [2.892, 6.921, 2.737], [3.895, 3.032, 1.415], [0.335, 5.369, 8.188], [5.475, 4.45, 1.918], [5.129, 5.454, 8.078], [7.922, 1.198, 3.69], [3.456, 1.644, 1.939], [3.647, 3.843, 7.324], [6.58, 8.037, 6.703], [5.479, 1.626, 3.318], [7.914, 6.372, 2.411], [2.356, 7.074, 8.076], [5.791, 2.963, 8.06], [5.155, 7.79, 2.218], [3.566, 3.031, 4.414], [0.4, 5.023, 2.645], [3.963, 4.562, 1.893], [6.537, 0.802, 4.144], [4.165, 5.085, 5.096], [2.16, 1.025, 3.819], [0.051, 6.288, 4.607], [8.149, 6.307, 6.023], [7.127, 6.502, 3.647], [5.147, 1.693, 7.599], [3.933, 5.573, 0.806], [3.055, 4.45, 4.271], [4.788, 2.846, 5.318], [0.828, 0.008, 6.626], [8.127, 2.65, 3.816], [1.266, 3.097, 6.907], [0.694, 5.261, 4.071], [1.529, 4.422, 6.256], [0.713, 1.086, 5.746], [2.902, 1.022, 6.688], [3.12, 3.005, 0.12], [2.965, 5.136, 2.876], [2.82, 6.982, 5.634], [6.85, 5.742, 6.189], [4.778, 6.456, 7.007], [8.18, 6.838, 0.183], [6.537, 4.634, 5.367], [6.493, 1.034, 5.709], [7.993, 3.902, 1.869], [7.685, 1.81, 6.086], [7.06, 6.736, 1.174], [5.692, 0.243, 7.907], [0.844, 0.551, 4.355], [1.47, 6.773, 2.079], [1.916, 1.935, 6.078]], "H": [[0.172, 8.042, 2.346], [7.278, 3.865, 5.338], [7.349, 1.33, 0.474], [4.568, 5.991, 3.23], [2.126, 2.908, 2.783], [0.785, 7.679, 4.29], [1.093, 1.008, 7.933], [2.105, 6.612, 4.923]]}}, "run_times": ["melt and quenches on learned NEPs in LAMMPS, and an anneal on PET-MAD-S 1.6, 6 runs (103 to 110 atoms): 4,279 to 7,932 s each on 4 vCPUs (AMD EPYC, Intel Xeon).", "r²SCAN+rVV10 relaxation in VASP, 6 runs (103 to 110 atoms): 311 to 662 s each on 16 vCPUs (AMD EPYC).", "r²SCAN response to a field in VASP, 3 runs (103 to 110 atoms): 486 to 845 s each on 16 vCPUs (AMD EPYC, Intel Xeon).", "r²SCAN+rVV10 force constants in VASP (104 atoms): 302 s on 16 vCPUs (Intel Xeon).", "r²SCAN+rVV10 elastic constants in VASP, 5 runs (103 to 110 atoms): 617 to 1,029 s each on 16 vCPUs (AMD EPYC).", "HSE06 levels in VASP, 4 runs (103 to 110 atoms): 48 to 389 s each on 16 vCPUs (AMD EPYC).", "r²SCAN optical spectrum in VASP, 4 runs (103 to 110 atoms): 228 to 305 s each on 16 vCPUs (AMD EPYC).", "r²SCAN response to a field in VASP, with no result: 2,113 s on 16 vCPUs (AMD EPYC).", "r²SCAN+rVV10 force constants in VASP, with no result, 2 runs: 179 to 371 s each on 16 vCPUs (AMD EPYC, Intel Xeon).", "r²SCAN+rVV10 elastic constants in VASP, with no result: 431 s on 16 vCPUs (AMD EPYC)."]}